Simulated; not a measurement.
{"property": "core-level binding energies and their shifts (XPS)", "surface": "hydroxylated anatase TiO₂(001), with 4.7 terminal OH per nm²", "species": "F2 (fluorine), after a reaction on the surface. It is split into 2 × F (bonded to the surface's Ti). Within the adsorbate 1 F–F bond opened. Within the slab 1 O–O bond formed.", "structure_from": "r²SCAN+rVV10 in our DFT code relaxed it, after a search with a learned potential. That search was for the whole adsorbate and met this product on the way, so other products may lie lower, and the barrier to it wasn't calculated. In that functional it lies at -2.27 eV from the clean slab and the free adsorbate.", "series": ["Core levels of the products of the adsorption of the halogens on hydroxylated anatase TiO₂(001), with 4.7 terminal OH per nm², changing the halogen", "Core levels of the products of the adsorption of fluorinating gases on hydroxylated anatase TiO₂(001), with 4.7 terminal OH per nm², changing the gas", "Core levels of the products of the adsorption of F2 on hydroxylated crystalline oxides, changing the oxide"], "slab": "The slab was cut from the bulk crystal, with 4 trilayers, of which the lowest 2 are held. Split water has opened every third row of its Ti–O–Ti bridges, at places that were sought with the learned potential PET-MAD and ranked in r²SCAN+rVV10. Its back has the same ending, which is held too. Here its cell has 12 H, 78 O, 36 Ti and 2 F in all, on 1.28 nm², which makes 0.78 of the added species per nm². The spacing of the opened rows is this cell's, and the slab leaves out the real clean face's reconstruction. One OH in six gives no hydrogen bond.", "definition": "A binding energy is the energy that takes one electron out of that atom's core shell, with the other electrons relaxed and the nuclei held, as in the main line of an X-ray photoelectron spectrum (XPS). It counts from the clean face's vacuum level, with the substrate's own lines held where they are on the clean face, as spectra are aligned in practice. A measured spectrum counts from the sample's Fermi level, and so lies several eV lower, so it's the distances between the lines here, the substrate's included, that compare with one. A shift is this line less the other, so that a positive one is a higher binding energy. Its initial-state part is the change in the depth of the shell's Kohn–Sham level without a hole, and its final-state part is the rest, which is negative where the hole is better screened. Satellites, multiplets and vibrations are left out.", "method": "Plane-wave PAW DFT in VASP 6.6.1, in r²SCAN, HSE06 and PBEsol, all on that one structure, with a cutoff of 450 eV, real-space projectors, Gaussian smearing of 0.05 eV, a shifted 2×2 mesh, and the Coulomb kernel cut off across the vacuum. The PAW files are H, O, Ti_sv and F. Each energy is the difference of two self-consistent total energies, with and without the hole (ΔSCF). The hole is spherical and has no spin, and the rest of the core is frozen. The runs have no spin. The electron leaves the slab. Our own classical correction turns the thin slab, with a hole in every cell, into a thick solid with one hole. It treats the hole as a charge in a layered dielectric (after Komsa and Pasquarello, Phys. Rev. Lett. 110, 095505, 2013), whose permittivity is the slab's own answer to a field in r²SCAN. With a hole the bands' fillings are held, with few or no empty bands, so VASP's warnings of too few bands and of their order are expected. The energy is minimised until a step gains under 3 meV, or for at most 16 steps (twice, if those still gain over 30), in PBEsol from the ground state's orbitals, and then in each other functional from the last one's. That aims at the state which grows out of the ground state, though where the hole pulls an empty level down, electrons can drift into it. HSE06 took one point of that mesh, plus r²SCAN's change from there to the whole mesh. Charges are Bader's, from critic2, and count the hole's own. They're only a rough guide to a shift, since a hole makes its atom's basin swell, and the border between two atoms of one element moves easily. So a species' gain of Bader electrons overstates what the hole draws from the slab, most of all where its atom is bonded to the surface. A bond here is a distance within about 0.4 Å of the sum of two covalent radii.", "scale": "The calculation gives only differences, so each functional is made to match one measured line of each element, which no shift depends on: F 1s at 694.31 eV in HF gas (as given by Beach, 1985); Ti 2p3/2 at 453.8 eV from the Fermi level in titanium (as given by the X-Ray Data Booklet), with HSE06 made to match r²SCAN on TiCl4 gas instead; O 1s at 539.9 eV in H2O gas (as given by Ozaki et al., 2016). ", "known_errors": "Our lab check was on OH, water and small molecules on oxides, half of them on TiO₂. r²SCAN missed 14 measured shifts between two lines of one element in one sample by 0.30 eV on average, or 11% of their mean size (HSE06 by 0.31 eV and PBEsol by 0.29 eV), and by 1.1 at most, and had the right sign in 14 of the 14 of 0.2 eV or more. It missed 4 distances between lines of unlike elements by 0.34 eV on average, or 0.16% (HSE06 by 0.26 eV and PBEsol by 0.53 eV), and by 0.5 at most. That met our own marks. It had no case like this one, with such a species on this sort of substrate, so these values' errors may be larger. A transition metal's own line in a compound is less sure: r²SCAN missed 6 measured shifts of Ti, Cr, Fe and Co between gases by 0.45 eV on average, or 18% (HSE06 by 0.30 eV). The scale of Ti is set in a metallic crystal, and carries over to other materials less well. On such scales r²SCAN's binding energies of gases were off from measurements by -0.1 to +0.1 eV for Sn, -1.2 to -0.3 eV for Ti, -1.1 to -0.3 eV for Cr, +0.3 to +0.4 eV for Fe and +0.2 to +0.9 eV for Co (at most 0.3%), and no other element was tested. A distance between such a line and another element's has that error too, and shifts between like compounds should be surer. On the molecules by which we chose the PAW files, r²SCAN's shifts differed on average from those of all-electron PySCF, whose whole core relaxes, by 0.03 eV for F (3%; 8 molecules; 0.01 eV in the final-state part alone), 0.09 eV for Ti (3%; 3 molecules; 0.10 eV in the final-state part alone) and 0.03 eV for O (2%; 8 molecules; 0.05 eV in the final-state part alone). In tests on a few insulators and semiconductors, a line moved by 0.03 eV on average and 0.16 at most with the holes twice as far apart, at the same coverage (21 holes, in PBEsol); by 0.03 eV on average and 0.10 at most with a thicker slab (9 holes, in PBEsol); by 0.01 eV on average and 0.08 at most with a finer k-mesh (15 holes, in PBEsol); by 0.03 eV on average and 0.13 at most with a cutoff of 600 eV and exact projectors (9 holes, in r²SCAN). Between our thin slabs of one compound, the distance of the substrate's own lines from each other varies by up to about 0.4 eV (0.7 in SrTiO₃). No shift of a surface species from a free molecule was checked against measurements, and such a one also has the error of the face's vacuum level. The lines are for this coverage, and include the field of the species in the other cells. In three PBEsol tests outside metals, a quarter of the coverage moved a line by 0.14 to 0.37 eV, or 14 to 27% of the species' change to the vacuum level. A line also depends on its structure: bonds 0.02 Å shorter moved one molecule's Hf 4f by 0.22 eV.", "substrate": {"about": "Its own lines are of a hole on one atom near the clean slab's middle, which is only 5 Å under its outermost atoms, moved by their initial-state shifts to the mean of that element's atoms there.", "binding_energy_eV": {"Ti 2p3/2": {"r²SCAN": 463.5, "HSE06": 463.84, "PBEsol": 463.03}, "O 1s": {"r²SCAN": 535.65, "HSE06": 535.76, "PBEsol": 535.69}}, "standard_deviation_of_those_atoms'_levels_in_r²SCAN_eV": {"Ti": 0.06, "O": 0.12}, "electronic_permittivity_in_the_slab's_middle_in_r²SCAN": 5.7, "change_of_the_vacuum_level_from_the_clean_face's_in_r²SCAN_eV": 0.38}, "lines": [{"line": "F 1s", "atom": "F1", "which_is": "F, bonded to Ti of the surface", "atoms_like_it_with_itself": 2, "bond_lengths_ang": {"surface Ti": [1.77]}, "height_over_the_clean_face's_outermost_heavy_atom_ang": 0.4, "binding_energy_eV": {"r²SCAN": 689.65, "HSE06": 689.66, "PBEsol": 689.63}, "shifts": [{"from": "free F2's F bonded to F", "eV": {"r²SCAN": -7.1, "HSE06": -7.07, "PBEsol": -7.21}, "initial-state_part_in_r²SCAN_eV": -3.53, "final-state_part_in_r²SCAN_eV": -3.57}], "in_r²SCAN": {"bader_charge_without_and_with_the_hole_e": [-0.61, 0.05], "species'_gain_of_bader_electrons_with_the_hole": 0.33, "correction_for_the_hole's_images_already_included_eV": 2.48}}, {"line": "Ti 2p3/2", "atom": "Ti2", "which_is": "surface Ti bonded to 5 O, and to F of the species", "atoms_like_it_with_itself": 2, "bond_lengths_ang": {"O": [1.77, 1.85, 2.0, 2.07, 2.2], "species F": [1.77]}, "height_over_the_clean_face's_outermost_heavy_atom_ang": -1.3, "binding_energy_eV": {"r²SCAN": 463.52, "HSE06": 463.81, "PBEsol": 463.05}, "shifts": [{"from": "the substrate's own line", "eV": {"r²SCAN": 0.02, "HSE06": -0.03, "PBEsol": 0.02}, "initial-state_part_in_r²SCAN_eV": -0.37, "final-state_part_in_r²SCAN_eV": 0.39}], "in_r²SCAN": {"bader_charge_without_and_with_the_hole_e": [2.31, 2.12], "range_of_the_like_atoms'_initial-state_shifts_from_this_one_eV": [0.0, 0.13], "correction_for_the_hole's_images_already_included_eV": 2.28}}, {"line": "O 1s", "atom": "O3", "which_is": "surface O bonded to O and 3 Ti", "atoms_like_it_with_itself": 1, "bond_lengths_ang": {"O": [1.45], "Ti": [2.07, 2.28, 2.29]}, "height_over_the_clean_face's_outermost_heavy_atom_ang": -1.8, "doubt": "Its energy was slow to settle, probably as electrons drifted into a level that the hole pulls down. So every functional's value may include some or all of that transfer, and a measured line may be split, or lie higher. ", "binding_energy_eV": {"r²SCAN": 538.54, "HSE06": 538.76, "PBEsol": 538.51}, "shifts": [{"from": "the substrate's own line", "eV": {"r²SCAN": 2.89, "HSE06": 3.0, "PBEsol": 2.82}, "initial-state_part_in_r²SCAN_eV": 2.36, "final-state_part_in_r²SCAN_eV": 0.53}], "in_r²SCAN": {"bader_charge_without_and_with_the_hole_e": [-0.62, -0.37], "correction_for_the_hole's_images_already_included_eV": 2.25}}, {"line": "O 1s", "atom": "O4", "which_is": "surface O bonded to O and 2 Ti", "atoms_like_it_with_itself": 1, "bond_lengths_ang": {"O": [1.45], "Ti": [1.94, 2.0]}, "height_over_the_clean_face's_outermost_heavy_atom_ang": -1.3, "doubt": "Its energy was slow to settle, probably as electrons drifted into a level that the hole pulls down. So every functional's value may include some or all of that transfer, and a measured line may be split, or lie higher. ", "binding_energy_eV": {"r²SCAN": 538.47, "HSE06": 538.64, "PBEsol": 538.44}, "shifts": [{"from": "the substrate's own line", "eV": {"r²SCAN": 2.81, "HSE06": 2.88, "PBEsol": 2.75}, "initial-state_part_in_r²SCAN_eV": 2.36, "final-state_part_in_r²SCAN_eV": 0.45}], "in_r²SCAN": {"bader_charge_without_and_with_the_hole_e": [-0.66, -0.41], "correction_for_the_hole's_images_already_included_eV": 2.27}}], "agreement_of_the_functionals": {"shifts_whose_sign_they_agree_on": 3, "shifts_whose_sign_they_disagree_on": 0, "other_shifts_within_0.1_eV_of_zero_in_one_or_more": 1, "their_mean_span": "0.13 eV, or 4% of the shifts' mean size"}, "clean_face's_top_atoms'_binding_energies_in_r²SCAN_eV": ["O bonded to H and Ti, 0.1 Å deep: 536.17", "O bonded to H and Ti, 0.1 Å deep: 536.97", "Ti bonded to 5 O, 1.7 Å deep: 463.21", "O bonded to 2 Ti, 0.9 Å deep: 535.73", "O bonded to 3 Ti, 1.9 Å deep: 535.79", "O bonded to 3 Ti, 3.5 Å deep: 535.63"], "structure": {"about": "In Å, with z along the outward normal. The atoms with lines are numbered, and the rest of the species and the slab's nearest atoms follow.", "cell_ang": [[11.325, 0.0, 0.0], [0.0, 11.325, 0.0], [0.0, 0.0, 22.0]], "atoms": ["F1 0.00 0.00 0.00", "Ti2 -4.55 -0.17 -1.77", "O3 -2.62 0.45 -2.20", "O4 -3.48 1.52 -1.76", "F -5.03 0.25 -0.11", "Ti -0.42 0.08 -1.71", "O -4.18 -1.89 -1.55", "O -6.24 0.04 -2.46", "Ti -4.17 3.29 -2.20", "O -4.32 0.01 -3.95", "Ti -2.49 0.07 -4.46", "O -0.59 1.96 -1.62", "O -0.67 0.11 -3.93", "O -1.04 -1.64 -1.80", "O -2.41 3.92 -2.46", "O 1.27 -0.06 -2.43", "O -4.60 4.11 -0.63", "O -2.49 1.96 -4.84", "Ti -6.15 0.04 -4.43", "O -6.09 3.18 -2.56", "O -4.28 3.87 -4.02", "O -2.46 -1.84 -4.78", "Ti -4.33 -3.62 -1.99"]}, "run_times": ["the ground state of a slab in VASP, in PBEsol and then r²SCAN, with its answer to a field (128 atoms): 1,544 s on 16 vCPUs (AMD EPYC).", "the ground state of a slab in VASP, in PBEsol and then r²SCAN and then HSE06 (128 atoms): 4,489 s on 16 vCPUs (AMD EPYC).", "a core hole of a slab in VASP, in PBEsol and then r²SCAN, 4 runs (128 atoms): 554 to 1,087 s each on 16 vCPUs (AMD EPYC, Intel Xeon).", "a core hole of a slab in VASP, in PBEsol and then r²SCAN and then HSE06, 4 runs (128 atoms): 2,002 to 3,984 s each on 16 vCPUs (AMD EPYC, Intel Xeon)."]}